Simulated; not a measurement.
{"formula": "Ga2Si2O7", "space_group": "P2_1/c", "property": "point defect", "of": {"defect": "P on Si's site"}, "method": {"name": "r²SCAN supercell at one k-point, searched from several starting structures in PBEsol, corrected for its size, and set against HSE06's band edges", "program": "VASP 6.6.1, with our DFT code for the band edges and the permittivity, and pydefect 0.10.1 for the correction"}, "notes": ["Charges from +1 to −1 were calculated, in a supercell of 88 atoms whose images lie 9.9 Å apart. There, at one mean-value k-point, away from Γ, VASP relaxed twelve defect structures with PBEsol, and then, with r²SCAN, the best at each charge that the defect held. A relaxation stops, often at its first step in the second functional, once it is predicted to gain under 4 meV more in the first or 8 meV in the second, and that gain is counted. One that runs out of steps may have up to 50 meV left. The size correction (after Kumagai and Oba) uses a static permittivity of 6.6 to 10.4 by axis.", "The remaining notes are on the crystal's structure and ground state.", "The gap in r²SCAN is typically 20 to 30% too narrow, by our tests."], "caution": "Some of these results are doubtful; see the notes after them.", "values": {"host_band_gap_eV": 5.83, "stable_charges": [1, 0, -1], "transition_levels": [{"charges": "+1/0", "above_valence_band_eV": 5.11, "below_conduction_band_eV": 0.72, "kind": "electron localised at the defect"}, {"charges": "0/-1", "above_valence_band_eV": null, "below_conduction_band_eV": null}], "formation_energy_with_fermi_level_at_valence_band_top_eV": {"+1": -3.45, "0": 1.66, "-1": 7.48}, "formation_energy_with_fermi_level_in_mid_gap_eV": -0.53, "growth_for_these_energies": {"favours_the_defect": "most", "chemical_potentials_from_elements_at_0_K_eV": {"P": -0.65, "Si": -2.64}, "in_equilibrium_with": ["the phases into which the crystal would decompose, in its place", "solid Ga₂O₃ from the Materials Project", "solid SiO₂ from the Materials Project", "solid GaP from the Materials Project", "solid Ga₃O₃(PO₄) from the Materials Project"]}, "unpaired_electrons": {"+1": 0, "0": 1, "-1": 0}, "capture_of_a_carrier": {"charge_before": 0, "captures": "hole", "zero_phonon_line_eV": 5.11, "relaxation_energy_eV": 1.99, "mean_phonon_energy_meV": 58, "huang_rhys_factor": 34.3, "classical_barrier_to_nonradiative_capture_eV": 1.22, "emission_peak_if_radiative_eV": 3.12, "emission_width_at_300_K_eV": 0.89}}, "structure": {"cell": {"a": 4.74, "b": 9.414, "c": 5.525, "beta": 102.31}, "sites": [["Ga", "4e", 0.3486, 0.1823, 0.6462], ["Si", "4e", 0.152, 0.6014, 0.3321], ["O", "2a", 0, 0, 0], ["O", "4e", 0.1029, 0.2091, 0.3102], ["O", "4e", 0.2991, 0.5085, 0.1506], ["O", "4e", 0.4044, 0.7018, 0.502]], "relaxed_in": "r²SCAN", "starting_structure": "a calculated one from the Alexandria database"}, "ground_state": {"method": "r²SCAN", "program": "our DFT code", "energy_above_hull_meV_per_atom": 32, "magnetic_order": "none"}, "notes_on_the_results": {"notes": ["Aligned by the mean electrostatic potential, HSE06's valence-band top lies 0.87 eV below r²SCAN's, and its conduction-band bottom 0.35 eV above r²SCAN's, whose gap is 4.61 eV with the supercell's settings. Unless it is said below, a deep level stays put while those edges move, so its depth changes by that edge's shift.", "At the level (+1/0) the electron is localised on a single Ga (one with 5 O neighbours). Its energy is taken from the orbital that it fills, in the distorted cell with that orbital empty, since r²SCAN would spread it out, and moves with the conduction-band bottom from r²SCAN to HSE06. The level (0/−1) isn't settled, since if the localised electron comes out too deep, it comes out too near the conduction band. The crossing (+1/−1) doesn't depend on that, and lies 5.46 eV above the valence-band top.", "At a charge of +1, it has 4 O at 1.51 to 1.56 Å, where Si had 4 O at 1.60 to 1.65 Å. At a charge of −1, it has 4 O at 1.55 to 1.73 Å, where Si had 4 O at 1.60 to 1.65 Å, and lies 0.3 Å off the site, and one O atom has moved 1.3 Å off its site. At a charge of 0 the defect has the localised electron. 51% of its orbital is on one Ga, with 30% in all on three O nearby. The Ga's 5 bonds to O, of 1.81 to 2.05 Å, lengthen by between 0.07 and 0.70 Å. The Ga moves 0.52 Å relative to those neighbours.", "These energies put the crystal 32 meV per atom above its competing phases of other formulas, so it is taken as level with them, which narrows the chemical potentials' range or fixes them.", "At a charge of 0 the defect can capture a hole from the valence-band top, which frees 5.11 eV. The atoms then move, by 6.4 amu^½ Å in mass-weighted distance, and give 1.99 eV to phonons, so the emission peaks at 3.12 eV. Of that relaxation, 0.36 eV is the correction for the cell's size, mostly for the ions' polarisation beyond it. The motion and its forces are only those within the cell. By the forces that set off that motion, the phonons' mean energy is 58 meV, and so the Huang–Rhys factor is 34. That makes the band 0.80 eV wide at half its height in the cold, and 0.89 eV at 300 K. The two states' parabolas cross 1.2 eV up, which is the classical barrier to capture without light. Any error in HSE06's gap passes into these energies. Stiff modes rule the phonons' mean energy, so the Huang–Rhys factor is a lower bound. The hole is taken from its band's edge, though by this method it first traps itself in this crystal, by 1.10 eV, which would lower the zero-phonon line by as much. In our tests in GaN, this method's emission peaks were 0.15 to 0.9 eV too low.", "These numbers aren't settled, and are only for information. Counted from the valence-band top, the runs put the level (0/−1) at 5.82 eV.", "O₂ is taken as no richer than at 1000 K and 1 bar, and all else is at 0 K. With the Fermi level less than 3.45 eV above the valence-band top its energy is below zero, so it would form until it had pushed the Fermi level back.", "Only the nearest neighbours are listed, so longer bonds may be left out. HSE06 often makes so wide a gap too narrow, by a few tenths of an eV or, in the widest, by over 2 eV, so levels may lie further from one edge or both than is given, and one just inside the true gap may be missed. The edges' error also passes into the formation energies of charged states, and of those with a shallow or localised carrier.", "The remaining notes are on the crystal's structure and ground state.", "Learned potentials relaxed some other structures of this formula and put them higher, and DFT didn't calculate them, so one may still be lower."], "on_the_method": {"known_error": "Twenty donors' levels were 0.15 eV from measured ones on average, but the seven deeper than 0.1 eV were 0.4 off and the worst 1.4; formation energies were 0.5 eV off for Schottky and Frenkel pairs, nearly all in halides, and a like calculation of neutral oxygen vacancies was 0.8 eV off."}}, "run_times": {"this_property": ["Our DFT code, r²SCAN single point (22 atoms, 40 k-points): 8 s on 4 vCPUs (Intel Xeon 6975P-C).", "Our DFT code, HSE06 single point with band energies (22 atoms, 24 k-points, bands at 3 k-points): 76 s on 16 vCPUs (AMD EPYC).", "Our DFT code, r²SCAN single point with band energies (22 atoms, 90 k-points, bands at 4 k-points): 5 s on 16 vCPUs (AMD EPYC).", "Our DFT code, r²SCAN DFPT Γ-point phonons, permittivity and Born charges with their ground state (22 atoms, 40 k-points, further k-points of its own for the field's response): 28 s on 16 vCPUs (AMD EPYC).", "pydefect, finite-size charge corrections, 16 runs: 2 to 3 s each on 4 vCPUs (AMD EPYC), summing to 40 s.", "Its runs, timed or not, include those on the perfect crystal, and any on an element, but not those behind its hull of competing phases."]}}